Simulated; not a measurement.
{"formula": "Ni4RhCu7", "space_group": "P-1", "property": "magnetic ground state among collinear orders", "method": {"name": "r²SCAN", "program": "dft", "known_error": "On metals of V to Ni other than oxides and halides in our tests, it told rightly whether a magnet has a net moment or is an antiferromagnet in 82 of 96, made strong magnets' net moments 14% too large on average, and gave moments to 13 of 22 that have no magnetic order. Its competing phases and elements may have used any of our builds. Put on one zero, their energies agreed within 0.13 meV per atom in nine of ten, but about one magnetic run in fifty ended in another state."}, "notes": ["The moments are spins alone, and a site's is that within a sphere whose radius is about 0.4 of its atom's shortest bond.", "A label such as Ni1 counts that element's sites, in the structure's order.", "Plain r²SCAN's moments in the antiferromagnetic metals that we tested were about right where the measured ones are large, but 1 to 2 μB too high where those are about 2 μB or less. Plain r²SCAN also gives moments, small or large, to many metals that have no magnetic order."], "caution": "Some of these results are doubtful; see the notes after them.", "structure": {"cell": {"a": 4.343, "b": 5.083, "c": 6.633, "alpha": 100.73, "beta": 108.47, "gamma": 89.9}, "sites": [["Ni", "2i", 0.0004, 0.8316, 0.3374], ["Ni", "2i", 0.5015, 0.4121, 0.6625], ["Rh", "1a", 0, 0, 0], ["Cu", "1c", 0, 0.5, 0], ["Cu", "2i", 0.0018, 0.3383, 0.3369], ["Cu", "2i", 0.4928, 0.9151, 0.6632], ["Cu", "2i", 0.4975, 0.2563, 0.9988]], "relaxed_in": "r²SCAN", "starting_structure": "a calculated one from the Alexandria database"}, "values": {"magnetic_order": "antiferromagnetic", "kind_of_order_is_decided_in_this_method": false, "net_moment_μB_per_formula_unit": 0.0, "site_moments_μB": {"Ni1": [0.5, -0.5], "Ni2": [0.52, -0.52]}, "list_of_orders": [{"order": "the ground state's order (spins opposed in none of the Ni1–Ni1 pairs at 2.48 Å, none of the Ni2–Ni2 pairs at 2.48 Å, none of the Ni1–Ni2 pairs at 2.50 Å, none of the Ni2–Ni2 pairs at 4.34 Å and half at 4.39 Å)", "energy_meV_per_magnetic_atom": -0.2}, {"order": "parallel spins (0.2 μB on Rh)", "energy_meV_per_magnetic_atom": 0}, {"order": "spins opposed in all of the Ni1–Ni1 pairs at 2.48 Å, none of the Ni2–Ni2 pairs at 2.48 Å, none of the Ni1–Ni2 pairs at 2.50 Å, 1/3 of the Ni2–Ni2 pairs at 4.34 Å and half at 4.39 Å (0.1 μB on Rh)", "energy_meV_per_magnetic_atom": 4.7}]}, "ground_state": {"method": "r²SCAN", "program": "dft", "energy_above_hull_meV_per_atom": 60}, "notes_on_the_results": {"notes": ["By their coarse meshes of k-points, the list's energies can be several meV off.", "The magnetic order is undecided, since the lowest states are too close to rank with confidence. One of them has a net moment of 1.8 μB per formula unit, and the values are for another. Spins are parallel out to 4.38 Å, and opposed in all of the Ni2–Ni2 pairs at 4.40 Å and in 1/3 of the Ni1–Ni2 pairs at 4.42 Å. The spins form (001) layers 2.0 to 4.2 Å apart, two up and two down.", "This is the lowest state found from 36 collinear starts. The list's distances and energies, per Ni, are from rougher runs with fewer k-points, on the structure relaxed from parallel spins. With the two compared states relaxed and with the full k-points, this state lies 1.3 meV per Ni below parallel spins. The list leaves out further states, from +5.0 up."]}}